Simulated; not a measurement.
{"formula": "Ti3MoPt", "space_group": "Cmcm", "property": "Bader charges", "method": {"name": "r²SCAN, with Bader's analysis of the density", "program": "our DFT code", "known_error": "In our tests on over 100 crystals, our DFT code's and VASP's mean charges of an element differed by 0.01 e in the median, and by about 0.3 e at most, in perchlorates, where our DFT code's match a calculation with all the electrons."}, "notes": ["Sites are numbered by element in the order of the structure's list, and are given only where an element's atoms differ by 0.05 e or more.", "A Bader charge is not an oxidation state: in a salt it's usually smaller, and in an alloy it also counts how the atoms share the space.", "Our own script averages the atoms' charges, and gives any maximum of the density on a bond between two like atoms of a non-metal or metalloid to those atoms.", "Electrons between the atoms, as in an electride, count as an atom's unless the density has a maximum there.", "The values leave out spin–orbit coupling."], "values": {"mean_charges_e": {"Ti": 1.02, "Mo": -0.85, "Pt": -2.23}, "charges_of_unlike_sites_e": {"Ti1": 0.85, "Ti2": 1.36, "Ti3": 0.87}, "mean_basin_volumes_Å3": {"Ti": 11.3, "Mo": 19.9, "Pt": 24.0}}, "structure": {"cell": {"a": 4.429, "b": 15.888, "c": 4.43}, "sites": [["Ti", "4c", 0, 0.0545, 0.25], ["Ti", "4c", 0, 0.2498, 0.25], ["Ti", "4c", 0, 0.4446, 0.25], ["Mo", "4c", 0, 0.8491, 0.25], ["Pt", "4c", 0, 0.65, 0.25]], "relaxed_in": "r²SCAN", "starting_structure": "a calculated one from the Alexandria database"}, "ground_state": {"method": "r²SCAN", "program": "our DFT code", "energy_above_hull_meV_per_atom": 19, "magnetic_order": "none"}, "run_times": {"this_property": ["Our DFT code, r²SCAN single point with Bader charges (10 atoms, 576 k-points): 48 s on 4 vCPUs (AMD EPYC)."]}}